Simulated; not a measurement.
{"formula": "Na2CaPuSe4", "space_group": "P2/m", "property": "Bader charges", "method": {"name": "r²SCAN+rVV10, with Bader's analysis of the density", "program": "our DFT code", "known_error": "In our tests on over 100 crystals, our DFT code's and VASP's mean charges of an element differed by 0.01 e in the median, and by about 0.3 e at most, in perchlorates, where our DFT code's match a calculation with all the electrons."}, "notes": ["A Bader charge is not an oxidation state: in a salt it's usually smaller, and in an alloy it also counts how the atoms share the space.", "Our own script averages the atoms' charges, and gives any maximum of the density on a bond between two like atoms of a non-metal or metalloid to those atoms.", "The values leave out spin–orbit coupling.", "The remaining notes are on the crystal's structure and ground state.", "A partly filled 5f shell has several states in r²SCAN, and a calculation can end in one that is up to 0.1 eV per atom above the lowest, with another gap and another ranking of the magnetic orders.", "r²SCAN puts the filled 5f levels of plutonium too high and the empty ones too low, so the real gap may be much wider than r²SCAN's.", "r²SCAN+rVV10 can choose the wrong magnetic order, or give one to a crystal that really has none."], "caution": "The crystal's structure or ground state is in some doubt; see the notes after the results.", "structure": {"cell": {"a": 7.179, "b": 4.196, "c": 7.215, "beta": 109.13}, "sites": [["Na", "1a", 0, 0, 0], ["Na", "1e", 0.5, 0.5, 0], ["Ca", "1f", 0, 0.5, 0.5], ["Pu", "1g", 0.5, 0, 0.5], ["Se", "2m", 0.2575, 0, 0.7337], ["Se", "2n", 0.2657, 0.5, 0.2678]], "relaxed_in": "r²SCAN+rVV10", "starting_structure": "a calculated one from the Alexandria database"}, "values": {"mean_charges_e": {"Na": 0.86, "Ca": 1.49, "Pu": 1.84, "Se": -1.26}, "mean_basin_volumes_Å3": {"Na": 9.6, "Ca": 13.6, "Pu": 20.0, "Se": 38.1}}, "ground_state": {"method": "r²SCAN+rVV10", "program": "our DFT code", "energy_above_hull_meV_per_atom": 12, "magnetic_order": "antiferromagnetic"}, "notes_on_the_results": {"notes": ["The remaining notes are on the crystal's structure and ground state.", "The ground state's moments on plutonium are the spins alone, without the orbital moments that spin–orbit coupling brings. The real moments on plutonium, and their order, may be quite different, or they may vanish."]}, "run_times": {"this_property": ["Our DFT code, r²SCAN+rVV10 single point with Bader charges (16 atoms, 120 k-points, spin-polarised): 89 s on 16 vCPUs (Intel Xeon)."]}}